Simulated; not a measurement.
{"formula": "C3H10NBr", "space_group": "P2_1/m", "property": "band gap", "method": {"name": "HSE06, without phonons or spin–orbit coupling, but for the values that name the coupling", "program": "dft", "known_error": "In our tests on crystals of molecules or rare-gas atoms, HSE06's gap was 2 to 4.6 eV narrower than our G₀W₀'s and 3.8 narrower than one measured band gap, though 0.3 above one edge of absorption."}, "notes": ["The change that spin–orbit coupling makes to the gap is from HSE06 made self-consistent with it.", "Coordinates of k are in the reciprocal axes of the conventional cell."], "structure": {"cell": {"a": 5.294, "b": 7.839, "c": 6.666, "beta": 104.61}, "sites": [["C", "2e", 0.2271, 0.25, 0.1276], ["C", "4f", 0.098, 0.5937, 0.7409], ["H", "2e", 0.0972, 0.25, -0.0277], ["H", "2e", 0.1968, 0.25, 0.4268], ["H", "4f", 0.0301, 0.5171, 0.2818], ["H", "4f", 0.2116, 0.5976, 0.6258], ["H", "4f", 0.2275, 0.5933, 0.8966], ["H", "4f", 0.3476, 0.1358, 0.1525], ["N", "2e", 0.0654, 0.25, 0.28], ["Br", "2e", 0.5418, 0.25, 0.6984]], "relaxed_in": "r²SCAN+rVV10", "starting_structure": "a measured one from the Crystallography Open Database"}, "values": {"band_gap_eV": 6.39, "gap_type": "direct", "valence_top_at": "Γ", "conduction_bottom_at": "Γ", "least_direct_gap_eV": 6.39, "band_gap_with_spin_orbit_eV": 6.27, "least_direct_gap_with_spin_orbit_eV": 6.27}, "ground_state": {"method": "r²SCAN+rVV10", "program": "dft", "energy_above_hull_meV_per_atom": 94, "band_gap_eV": 5.59, "magnetic_order": "none"}, "notes_on_the_results": {"notes": ["The valence bands are as high at the zone-boundary point k = (0, 0, 0.5), to within 0.01 eV."]}, "run_times": {"this_property": ["HSE06 single point with band energies, 3 runs (30 atoms): from 10 s (24 k-points, bands at 1 k-point) to 13 s (24 k-points, bands at 5 k-points) on 16 vCPUs (AMD EPYC), summing to 33 s.", "r²SCAN+SOC single point with band energies (30 atoms, 24 k-points, with a search for the band edges over many further k-points): 11 s on 16 vCPUs (AMD EPYC).", "HSE06+SOC single point with band energies (30 atoms, 20 k-points, bands at 2 k-points): 55 s on 16 vCPUs (Intel Xeon).", "r²SCAN single point (30 atoms, 36 k-points): 9 s on 4 vCPUs (AMD EPYC).", "r²SCAN single point (30 atoms, 144 k-points): 7 s on 16 vCPUs (AMD EPYC).", "r²SCAN single point with band energies, 2 runs (30 atoms, 36 k-points): 5 s (bands at 23 k-points) and 7 s (bands at 109 k-points) on 16 vCPUs (AMD EPYC).", "Together these used 32 vCPU-minutes."]}}